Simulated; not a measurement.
{"material": "amorphous Si₇₈Ca₂₂ oxide", "family": "silicate glasses and oxynitrides", "design": {"base": "Si", "second": "Ca", "second_percent": 22, "third": null, "third_percent": 0, "fourth": null, "fourth_percent": 0, "nitrogen": 0}, "nominal_atomic_percent": {"Ca": 7.91, "O": 64.03, "Si": 28.06}, "method": "One cell of this glass, which learned potentials quenched from the melt and DFT then relaxed. One cell's values scatter about the glass's. Springs kept the hot anions from pairing. So fast a quench leaves more disorder than a real glass has, and the composition may really crystallise or unmix. VASP then calculated the cells in r²SCAN+rVV10 at one k-point, without spin. A cell counts as relaxed if no force is over 0.15 eV/Å. A learned potential proposes how the ions follow a strain or a field, and directions in which it slides are pinned. That can leave one cell's modulus a fifth too high. The moduli are Voigt's averages, an upper bound. Neighbours are counted within 1.32 times the cation's usual distance to its three nearest anions, and their means are over the cations. The mean bond length averages each kind of bond's median. The formation energy is from the elements' crystals and molecules, whose runs had their own cutoff and k-meshes, with no correction. The electrons' responses are plain r²SCAN's. The spectrum is of independent electrons on a finer mesh, with the empty bands raised by HSE06's shift. Tauc's line is fitted where α is 30,000 to 200,000 per cm, and no gap is given where it ends well below the cells' lowest transitions. The index is at 633 nm, from ε∞ in a finite field, with that spectrum's dispersion.", "check_against_measurements": {"summary": "Against measurements on dense films and bulk glasses of oxides and oxynitrides, this method's mean error, and its root-mean-square error in a change, were: density 1% low and 5% (45 cases); Young's modulus 18% low and 21% (29 cases); index 1% high and 3% (34 cases); dielectric constant κ 3% low and 37% (76 cases); Tauc gap 13% low and 23% (31 cases, and 1 with no value). Over amorphous materials of all sorts, they were 1% high and 2% for 50 bond lengths, and 1% high and 13% for 53 coordination numbers. No formation energy or thermal conductivity was compared.", "properties": {"density": {"bar": "met", "least_change_taken_as_resolved": "12%"}, "Young's modulus": {"bar": "missed, with an error in a change of 21% (23% among films), against a bar of 11% and 64% for predicting no change", "least_change_taken_as_resolved": "26%"}, "refractive index": {"bar": "missed, with an error in a change of 4.1% among films, against a bar of 3.5% and 19% for predicting no change", "least_change_taken_as_resolved": "7%"}, "dielectric constant κ": {"bar": "missed, with an error in a change of 37% (45% among films), against a bar of 15% and 90% for predicting no change", "least_change_taken_as_resolved": "57%"}, "Tauc gap": {"bar": "missed, with an error in a change of 23%, against a bar of 9% and 39% for predicting no change", "least_change_taken_as_resolved": "26%"}, "mean bond length": {"bar": "missed, with an error in a change of 2.7% among films, against a bar of 2% and 22% for predicting no change", "least_change_taken_as_resolved": "4%"}, "mean coordination number": {"bar": "missed, with an error in a change of 13% (15% among films), against a bar of 10% and 69% for predicting no change", "least_change_taken_as_resolved": "17%"}}}, "atoms_in_the_cell": {"Ca": 8, "O": 64, "Si": 28}, "density_g_per_cm3": 2.401, "youngs_modulus_gpa": 69.513, "mean_coordination": 4.389, "mean_bond_length_angstrom": 1.834, "formation_energy_ev_per_atom": -3.076, "static_dielectric_constant": 5.204, "refractive_index": 1.522, "tauc_gap_ev": 7.019, "bulk_modulus_gpa": 41.856, "shear_modulus_gpa": 28.415, "electronic_dielectric_constant": 2.288, "hse06_gap_between_levels_at_gamma_ev": 6.005, "failures": [], "structure_from_the_learned_potential": {"cubic_cell_side_angstrom": 11.43, "positions_angstrom": {"Ca": [[0.439, 5.782, 11.208], [4.473, 7.463, 6.685], [2.201, 5.222, 3.562], [10.258, 5.521, 4.666], [9.523, 2.595, 9.784], [11.161, 0.429, 8.414], [3.004, 6.793, 9.448], [0.179, 2.803, 6.059]], "O": [[7.878, 9.149, 4.086], [3.721, 8.806, 8.469], [1.241, 9.395, 2.809], [8.704, 7.5, 8.711], [3.2, 2.524, 2.41], [1.797, 4.723, 9.904], [3.285, 4.38, 5.593], [2.313, 10.831, 4.725], [10.388, 3.007, 1.71], [8.676, 11.366, 4.983], [2.853, 2.332, 9.228], [7.046, 8.417, 10.518], [3.913, 9.247, 3.35], [2.316, 1.357, 0.164], [2.722, 6.364, 7.33], [2.977, 11.313, 2.21], [0.927, 7.576, 9.902], [4.53, 4.684, 2.218], [10.476, 9.6, 4.231], [1.441, 10.119, 8.965], [5.9, 7.575, 4.026], [0.237, 2.573, 9.107], [0.453, 3.711, 3.751], [10.264, 0.643, 10.679], [11.24, 9.656, 10.984], [5.634, 3.966, 9.377], [9.25, 7.17, 11.321], [4.987, 3.045, 4.294], [9.774, 4.074, 6.194], [3.563, 11.242, 9.742], [7.221, 5.819, 10.277], [10.493, 8.091, 2.078], [1.675, 3.874, 7.442], [9.903, 4.417, 11.042], [10.665, 9.238, 8.456], [0.882, 1.414, 2.395], [9.02, 9.176, 6.481], [8.375, 6.59, 4.597], [7.554, 3.592, 7.592], [7.436, 1.749, 0.046], [5.804, 2.371, 1.941], [5.198, 6.456, 8.617], [6.557, 1.638, 8.949], [10.304, 1.727, 4.059], [5.089, 2.879, 6.974], [8.068, 1.404, 2.734], [9.874, 5.639, 1.931], [0.886, 0.723, 6.535], [4.473, 7.206, 1.823], [3.464, 6.899, 4.388], [4.817, 1.671, 10.942], [8.228, 10.075, 8.862], [8.018, 2.378, 5.256], [9.528, 1.834, 7.495], [6.37, 10.983, 10.523], [2.356, 5.752, 1.196], [7.847, 7.421, 2.14], [7.978, 3.809, 1.512], [0.943, 5.533, 5.503], [3.116, 1.74, 5.612], [8.683, 10.15, 0.08], [3.213, 11.017, 7.161], [4.623, 5.712, 11.082], [10.551, 10.724, 1.762]], "Si": [[2.601, 10.17, 3.292], [7.358, 2.313, 1.593], [0.397, 9.031, 9.617], [3.351, 1.29, 10.348], [9.12, 8.954, 8.077], [6.157, 3.031, 8.176], [3.959, 5.817, 1.152], [9.034, 9.802, 4.969], [4.131, 2.989, 5.676], [9.504, 4.229, 1.13], [2.112, 5.169, 6.522], [7.507, 7.595, 3.761], [2.354, 1.291, 1.772], [3.051, 10.227, 8.575], [9.298, 7.152, 1.522], [8.722, 1.35, 4.229], [7.57, 9.939, 10.365], [5.679, 5.534, 9.797], [11.255, 2.486, 2.958], [1.601, 3.403, 9.036], [2.348, 0.354, 6.033], [11.056, 9.5, 2.71], [4.4, 7.692, 3.381], [10.2, 10.766, 0.147], [4.657, 3.151, 2.717], [8.73, 2.952, 6.64], [8.053, 7.187, 10.19], [6.262, 1.156, 10.474]]}}, "structure_relaxed_by_dft": {"cubic_cell_side_angstrom": 11.38, "positions_angstrom": {"Ca": [[0.453, 5.775, 11.205], [4.512, 7.462, 6.678], [2.189, 5.176, 3.526], [10.24, 5.528, 4.682], [9.486, 2.617, 9.708], [11.081, 0.393, 8.377], [3.029, 6.781, 9.421], [0.171, 2.77, 6.095]], "O": [[7.851, 9.093, 4.032], [3.763, 8.783, 8.456], [1.249, 9.384, 2.747], [8.661, 7.422, 8.66], [3.173, 2.559, 2.374], [1.785, 4.72, 9.879], [3.283, 4.397, 5.571], [2.303, 10.81, 4.668], [10.366, 2.999, 1.741], [8.596, 11.3, 4.986], [2.856, 2.359, 9.158], [6.99, 8.327, 10.477], [3.922, 9.229, 3.331], [2.261, 1.397, 0.142], [2.752, 6.387, 7.303], [3.014, 11.286, 2.157], [0.946, 7.539, 9.877], [4.557, 4.684, 2.214], [10.445, 9.573, 4.226], [1.445, 10.059, 8.903], [5.866, 7.522, 4.037], [0.236, 2.565, 9.014], [0.469, 3.67, 3.804], [10.171, 0.652, 10.611], [11.204, 9.639, 10.945], [5.583, 3.916, 9.346], [9.232, 7.135, 11.263], [4.956, 3.017, 4.278], [9.727, 4.066, 6.174], [3.539, 11.222, 9.692], [7.217, 5.729, 10.248], [10.444, 8.068, 2.078], [1.653, 3.928, 7.4], [9.882, 4.392, 11.002], [10.602, 9.186, 8.439], [0.889, 1.382, 2.421], [8.966, 9.099, 6.446], [8.345, 6.545, 4.565], [7.508, 3.568, 7.577], [7.399, 1.721, 0.034], [5.777, 2.336, 1.938], [5.229, 6.415, 8.567], [6.486, 1.58, 8.896], [10.253, 1.69, 4.073], [5.048, 2.843, 6.942], [8.041, 1.361, 2.712], [9.848, 5.616, 1.936], [0.855, 0.681, 6.516], [4.486, 7.207, 1.794], [3.417, 6.869, 4.33], [4.782, 1.674, 10.919], [8.147, 9.992, 8.817], [7.953, 2.382, 5.216], [9.474, 1.808, 7.431], [6.3, 10.897, 10.498], [2.364, 5.735, 1.204], [7.786, 7.359, 2.106], [7.946, 3.782, 1.513], [0.958, 5.608, 5.461], [3.039, 1.768, 5.594], [8.629, 10.076, 0.08], [3.216, 10.964, 7.106], [4.617, 5.685, 11.027], [10.472, 10.705, 1.762]], "Si": [[2.611, 10.149, 3.242], [7.328, 2.279, 1.581], [0.402, 8.989, 9.584], [3.321, 1.319, 10.293], [9.065, 8.886, 8.04], [6.111, 2.987, 8.143], [3.97, 5.808, 1.149], [8.988, 9.745, 4.943], [4.092, 2.985, 5.652], [9.476, 4.202, 1.141], [2.115, 5.212, 6.48], [7.465, 7.539, 3.73], [2.344, 1.306, 1.75], [3.056, 10.192, 8.53], [9.258, 7.122, 1.518], [8.666, 1.326, 4.22], [7.502, 9.856, 10.328], [5.673, 5.479, 9.755], [11.216, 2.456, 2.993], [1.591, 3.419, 8.98], [2.321, 0.348, 5.995], [11.01, 9.484, 2.697], [4.382, 7.669, 3.359], [10.131, 10.73, 0.145], [4.645, 3.146, 2.701], [8.673, 2.944, 6.599], [8.024, 7.114, 10.145], [6.211, 1.122, 10.434]]}}, "run_times": ["melt and quench on the learned potential PET-MAD-S 1.6 (with VASP's single points, to correct its pressure), 6 runs (100 atoms): 4,132 to 8,112 s each on 4 vCPUs (AMD EPYC, Intel Xeon).", "r²SCAN+rVV10 relaxation in VASP, 6 runs (100 atoms): 493 to 1,715 s each on 16 vCPUs (AMD EPYC, Intel Xeon).", "r²SCAN response to a field in VASP, 4 runs (100 atoms): 1,079 to 2,523 s each on 16 vCPUs (AMD EPYC, Intel Xeon).", "r²SCAN response to a field in VASP (again, by damped steps, as the Born charges had missed their sum rule), 3 runs (100 atoms): 2,355 to 3,127 s each on 16 vCPUs (AMD EPYC).", "r²SCAN+rVV10 force constants in VASP, 4 runs (100 atoms): 554 to 957 s each on 16 vCPUs (AMD EPYC).", "r²SCAN+rVV10 elastic constants in VASP, 6 runs (100 atoms): 883 to 1,369 s each on 16 vCPUs (AMD EPYC, Intel Xeon).", "HSE06 levels in VASP, 4 runs (100 atoms): 143 to 207 s each on 16 vCPUs (AMD EPYC, Intel Xeon).", "r²SCAN optical spectrum in VASP, 4 runs (100 atoms): 477 to 852 s each on 16 vCPUs (AMD EPYC)."]}